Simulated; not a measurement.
{"formula": "Li9NS3", "space_group": "Pm-3m", "property": "effective masses", "method": {"name": "r²SCAN without spin–orbit coupling or phonons, as the bare bands' conductivity masses, averaged over each edge's carriers at 300 K", "program": "The DFT code and BoltzTraP2 26.3.1", "known_error": "In our tests against HSE06 with spin–orbit coupling, r²SCAN's mean masses were 8% off for the electrons of 12 semiconductors and 13% off for the holes of nine, which were mostly too light."}, "notes": ["The distance to the next band is the least at one k-point, among the states within 0.1 eV of the edge.", "The remaining notes are on the crystal's structure and ground state.", "The gap in r²SCAN is typically 20 to 30% too narrow, by our tests."], "structure": {"cell": {"a": 5.484}, "sites": [["Li", "1a", 0, 0, 0], ["Li", "8g", 0.2835, 0.2835, 0.2835], ["N", "1b", 0.5, 0.5, 0.5], ["S", "3d", 0.5, 0, 0]], "relaxed_in": "r²SCAN", "starting_structure": "a calculated one from the Materials Project"}, "values": {"electron_mass_mₑ": 0.39, "electron_density_of_states_mass_mₑ": 0.61, "effective_density_of_conduction_states_at_300_K_per_cm3": 1.2e+19, "conduction_bottom_at": "Γ", "distance_to_the_next_conduction_band_eV": 0.0, "hole_mass_mₑ": 2.2, "hole_density_of_states_mass_mₑ": 5.3, "effective_density_of_valence_states_at_300_K_per_cm3": 3.1e+20, "valence_top_at": "Γ", "distance_to_the_next_valence_band_eV": 0.0}, "ground_state": {"method": "r²SCAN", "program": "dft", "energy_above_hull_meV_per_atom": 6, "magnetic_order": "none"}, "notes_on_the_results": {"notes": ["Two bands meet at the conduction bottom.", "Three bands meet at the valence top."]}, "run_times": {"this_property": ["r²SCAN single point with band energies, 2 runs (13 atoms, 54 k-points): 3 s (bands at 18 k-points) and 6 s (bands at 28 k-points) on 4 vCPUs (AMD EPYC).", "r²SCAN single point with band energies, 4 runs (13 atoms, 54 k-points): from 6 s (bands at 133 k-points) to 9 s (bands at 320 k-points) on 16 vCPUs (AMD EPYC), summing to 27 s.", "BoltzTraP2, band interpolation and Boltzmann transport (13 atoms, 5 bands, 279 irreducible k-points): 11 s on 4 vCPUs (AMD EPYC).", "Together these used 8.5 vCPU-minutes."]}}